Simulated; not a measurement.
{"formula": "AcPdTaO6", "space_group": "P-31c", "property": "electric field gradients and quadrupole couplings", "method": {"name": "r²SCAN", "program": "dft", "known_error": "In our tests on 74 crystals, 83 quadrupole couplings of various elements lay typically 10% from the measured ones, and within 25% four times in five, though small ones can be far off."}, "notes": ["The gradients are for atoms at rest. Vzz is the tensor's principal value of largest size. A coupling is the size of eQVzz/h, for the isotope's tabulated quadrupole moment Q (Stone, IAEA, INDC(NDS)-0833, 2021).", "Spin–orbit coupling is left out, which can move the gradients at and beside Ta. In our tests it moved some heavy elements' by next to nothing, and Bi's in Bi₂Se₃ by over half.", "We haven't compared a gradient at Ac with measurement, so the known error doesn't cover it.", "The remaining notes are on the crystal's structure and ground state.", "In our tests on compounds of Rh, Ir, Pd, Pt or Au with oxygen or a halogen, the gap in r²SCAN was typically 30 to 50% narrower than HSE06's, which may itself be too wide."], "structure": {"cell": {"a": 5.264, "c": 10.802}, "sites": [["Pd", "2c", "1/3", "2/3", 0.25], ["Ac", "2b", 0, 0, 0], ["Ta", "2d", "2/3", "1/3", 0.25], ["O", "12i", 0.0022, 0.3752, 0.6468]], "relaxed_in": "r²SCAN", "starting_structure": "a calculated one from the Alexandria database"}, "values": {"sites": {"Pd": {"Vzz_1e21_V_per_m2": null}, "Ac": {"Vzz_1e21_V_per_m2": -23.7, "asymmetry": 0.0}, "Ta": {"Vzz_1e21_V_per_m2": 9.77, "asymmetry": 0.0, "isotope": "181Ta", "quadrupole_coupling_size_MHz": 749, "highest_NQR_line_MHz": 160}, "O": {"Vzz_1e21_V_per_m2": 10.5, "asymmetry": 0.14, "Vzz_axis": "towards a neighbouring Pd", "isotope": "17O", "quadrupole_coupling_size_MHz": 6.5, "highest_NQR_line_MHz": 1.94}}}, "ground_state": {"method": "r²SCAN", "program": "dft", "energy_above_hull_meV_per_atom": 25, "magnetic_order": "none"}, "notes_on_the_results": {"notes": ["In 10²¹ V/m², Vzz comes out as +0.16 (asymmetry 0.00) at Pd. That isn't given as a value, since it's what is left of large parts that cancel, on which our codes have disagreed.", "Among the atoms of O, Vzz lies along 6 different directions.", "By Löwdin's projections, O's p orbital along the axis of Vzz holds 1.47 electrons, and the two across it 1.71 each on average. These counts move charge from anions to cations, so they compare only between sites with like neighbours, and to about 0.03 electron. In our tests such counts followed large changes of a gradient, but not always those of about 10%."]}, "run_times": {"this_property": ["r²SCAN single point with electric field gradients (18 atoms, 196 k-points): 38 s on 4 vCPUs (Intel Xeon).", "r²SCAN single point (18 atoms, 196 k-points): 64 s on 4 vCPUs (Intel Xeon).", "Together these used 6.8 vCPU-minutes."]}}